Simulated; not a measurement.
{"formula": "Ga2GeTe", "space_group": "I-42d", "property": "electronic permittivity and Born charges", "method": {"name": "HSE06 perturbation theory, with the ions held, on the structure from r²SCAN+rVV10", "program": "dft", "known_error": "In our tests of HSE06 on 19 crystals without moments, the electronic permittivity was typically 2% from the measured one, and at worst 35% too low."}, "notes": ["The structure's stability wasn't tested in HSE06.", "The values leave out spin–orbit coupling.", "The remaining notes are on the crystal's structure and ground state.", "Without spin–orbit coupling, a narrow gap in r²SCAN+rVV10 of a compound of Sb, Te, Hg or Tl can be too wide as well as too narrow.", "With spin–orbit coupling a gap in r²SCAN+rVV10 is usually too narrow, so it needn't be nearer the real one than the gap without."], "caution": "Some of these results are doubtful; see the notes after them.", "values": {"electronic_permittivity": null, "refractive_index": null, "principal_refractive_indices": null, "birefringence": null, "reflectance_below_the_gap": null, "electronic_polarisability_Å3_per_formula_unit": null, "electronic_permittivity_tensor": null, "born_charges_e": null}, "structure": {"cell": {"a": 5.934, "c": 11.883}, "sites": [["Ga", "8d", 0.2056, 0.25, 0.125], ["Ge", "4a", 0, 0, 0], ["Te", "4b", 0, 0, 0.5]], "relaxed_in": "r²SCAN+rVV10", "starting_structure": "a calculated one from the Alexandria database"}, "ground_state": {"method": "r²SCAN+rVV10", "program": "dft", "energy_above_hull_meV_per_atom": 0, "magnetic_order": "none"}, "notes_on_the_results": {"notes": ["The numbers that follow are only as calculated, and are too unsure to count as results. The response to a field didn't converge with the k-points of our usual mesh, and no finer one was run.", "Electronic permittivity ε∞, with the ions held: 11.38 in the plane of a and b and 11.25 along c, with a mean of 11.34. Well below the gap and above the vibrations, the mean gives a refractive index of 3.367, and the birefringence is 0.019, with the lower index for a field along c.", "Born charges in e, as means over directions: Ga +1.95 (principal values +1.58, +2.12 and +2.15), Ge −1.13, Te −2.78.", "Where the gap without exact exchange is narrow or closed, as it is here, HSE06's electronic permittivity can be far off."]}, "run_times": {"this_property": ["HSE06 single point (8 atoms, 36 k-points): 58 s on 16 vCPUs (AMD EPYC).", "HSE06 DFPT permittivity and Born charges with their ground state (8 atoms, 36 k-points): 28 min on 16 vCPUs (Intel Xeon).", "Together these used 7.6 vCPU-hours."]}}